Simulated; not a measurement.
{"formula": "Cs2VTe2Se", "space_group": "C2/m", "property": "magnetic ground state among collinear orders", "method": {"name": "r²SCAN+rVV10", "program": "dft", "known_error": "On insulators without a U in our tests, it told rightly whether a magnet has a net moment or is an antiferromagnet in 124 of 135, missed measured ordered moments by 0.4 μB on average, and gave an order to 9 of 22 that really have none."}, "notes": ["The moments are spins alone, and a site's is that within a sphere whose radius is about 0.4 of its atom's shortest bond.", "The values with spin–orbit coupling rest on a further run, with no atom moved and the spins started along c. All the others leave it out.", "Without a U, the gap in r²SCAN+rVV10 of a compound with moments on an open d shell can be several times too narrow."], "caution": "Some of these results are doubtful; see the notes after them.", "values": {"magnetic_order": "antiferromagnetic", "kind_of_order_is_decided_in_this_method": true, "net_moment_μB_per_formula_unit": 0.0, "site_moments_μB": {"V": [0.51, -0.51]}, "with_spin_orbit": {"sizes_of_spin_moments_μB": {"V": 0.52}}, "without_it_on_the_same_k_points": {"sizes_of_spin_moments_μB": {"V": 0.51}}, "list_of_orders": [{"order": "the ground state's order (spins opposed in all of the V–V pairs at 2.82 Å, half at 7.14 Å and half at 8.05 Å)", "energy_meV_per_magnetic_atom": -88}, {"order": "spins opposed in all of the V–V pairs at 2.82 Å, none at 7.14 Å and none at 8.05 Å", "energy_meV_per_magnetic_atom": -88}, {"order": "spins opposed in all of the V–V pairs at 2.82 Å, all at 7.14 Å and all at 8.05 Å", "energy_meV_per_magnetic_atom": -87}, {"order": "spins opposed in all of the V–V pairs at 2.82 Å, all at 7.14 Å and none at 8.05 Å", "energy_meV_per_magnetic_atom": -87}, {"order": "parallel spins (1.1 μB on V)", "energy_meV_per_magnetic_atom": 0}]}, "structure": {"cell": {"a": 14.881, "b": 7.696, "c": 10.799, "beta": 126.4}, "sites": [["Cs", "4i", 0.0844, 0, 0.3458], ["Cs", "4i", 0.2773, 0, 0.1732], ["V", "4i", 0.4037, 0, 0.846], ["Te", "4i", 0.2083, 0, 0.7688], ["Te", "4i", 0.4047, 0, 0.6156], ["Se", "4g", 0, 0.2536, 0]], "relaxed_in": "r²SCAN+rVV10", "starting_structure": "a calculated one from the Open Quantum Materials Database"}, "ground_state": {"method": "r²SCAN+rVV10", "program": "dft", "energy_above_hull_meV_per_atom": 37}, "notes_on_the_results": {"notes": ["By their coarse meshes of k-points, the list's energies can be several meV off.", "Spins are opposed in all of the V–V pairs at 2.82 Å. The spins form (111) layers 2.3 Å apart, two up and two down.", "This is the lowest state found from 18 collinear starts. The list's distances and energies, per V, are from rougher runs with fewer k-points, on one structure close to the final one. With the two compared states relaxed and with the full k-points, this state lies 42 meV per V below parallel spins. The list leaves out further states, from −0.3 up. In the list, the state at 0 is a metal."]}}